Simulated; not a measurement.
{"formula": "LiTaO3", "space_group": "R3c", "property": "vacancy", "of": {"defect": "O vacancy", "charge": 0}, "method": {"name": "r²SCAN supercell, relaxed in a fixed cell", "program": "dft", "known_error": "In 25 pure metals the vacancy's energy was 0.3 eV from the measured one on average and up to 1.1 eV off, and O's in twelve oxides 0.8 eV and up to 1.9; no alloy or metallic compound was checked, and of magnetic compounds only two oxides, whose O vacancies were 0.3 and 0.9 eV too high."}, "notes": ["It is in a supercell of 80 atoms that repeats every 10.3 Å.", "In the compound the chemical potential of O is at most its element's, and wherever it is lower, the vacancy costs less by as much.", "Only the neutral defect was calculated, though in a crystal with a gap a charged one may cost less.", "The values leave out spin–orbit coupling.", "The remaining notes are on the crystal's structure and ground state.", "In a wide-gap oxide of Ti, V, Nb, Ta, Mo or W, the gap in r²SCAN is typically 0 to 15% below the measured edge of absorption, by our tests.", "With spin–orbit coupling a gap in r²SCAN is usually too narrow, so it needn't be nearer the real one than the gap without."], "caution": "The crystal's structure or ground state is in some doubt; see the notes after the results.", "values": {"formation_energy_with_its_atom_put_in_its_element_eV": 6.94, "the_same_with_no_atom_moved_eV": 7.08, "element_as": "O₂ molecules", "change_of_net_moment_muB": 0.0}, "structure": {"cell": {"a": 5.137, "c": 13.801}, "sites": [["Li", "6a", 0, 0, 0], ["Ta", "6a", 0, 0, 0.2169], ["O", "18b", 0.0472, 0.3437, 0.2857]], "relaxed_in": "r²SCAN", "starting_structure": "a measured one from the Crystallography Open Database"}, "ground_state": {"method": "r²SCAN", "program": "dft", "energy_above_hull_meV_per_atom": 0, "magnetic_order": "none"}, "notes_on_the_results": {"notes": ["Relaxing moves the nearest atoms: 2 Ta by 0.01 Å inwards on average; 2 Li by 0.05 Å outwards on average.", "The crystal's gap in r²SCAN is 4.36 eV, and the vacancy leaves 2.0 electrons in it, about 3.3 eV above the valence band.", "A learned potential (PET-OMat) gave DFT its first guess, and found no other low minimum by pushing the atoms around this vacancy.", "The remaining notes are on the crystal's structure and ground state.", "Learned potentials relaxed some other structures of this formula and put them higher, and DFT didn't calculate them, so one may still be lower."]}, "run_times": {"this_property": ["The learned potential PET-OMat, relaxations of a supercell with a vacancy (79 atoms, 1 defect position): 74 s on 16 vCPUs (AMD EPYC).", "r²SCAN relaxation in a fixed cell, 2 runs (2×2×2 k-mesh): 95 s (80 atoms, 4 steps) and 2.3 min (79 atoms, 12 steps) on 16 vCPUs.", "r²SCAN single point, 4 runs (79 atoms): from 11 s (2×2×2 k-mesh) to 3.0 min (2×2×2 k-mesh, spin-polarised) on 16 vCPUs, summing to 5.4 min.", "r²SCAN single point (10 atoms, 200 k-points): 3 s on 4 vCPUs (AMD EPYC).", "Together these used 2.8 vCPU-hours.", "Its runs, timed or not, include those on the perfect crystal, but not any shared ones behind its element's energy."]}}